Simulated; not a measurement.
{"subject": "Diffusion of one Ti adatom on Si(111), with one CH₃ on each top Si atom", "series": ["Adatoms on Si(111), with one CH₃ on each top Si atom, in which the adatom changes"], "substrate": "The cell has C₉H₃₆Si₅₄ and one adatom, in 11.53 × 11.53 Å at 120°, and is 26.4 Å high. The slab was cut from the bulk crystal, with 3 bilayers and an H-capped back. The lowest bilayer and its H are held. Its lattice constants are r²SCAN+rVV10's. The clean slab was relaxed in each semilocal method, also from one random shake, which found nothing lower by over 0.02 eV.", "method": {"r²SCAN+rVV10": "Plane-wave PAW in the DFT code, with a cutoff of 510 eV (the middle of a smooth one), 2 × 2 k-points centred on Γ, Gaussian smearing of 0.01 eV extrapolated to zero, and a dipole correction. Spin is collinear, with a free moment. Each site and saddle is converged to 0.03 eV/Å on DFT's own forces, and each saddle's DFT curvature along its path is negative or nearly zero, unless a doubt says otherwise. Forces had an SCF tolerance of 1e-6 eV an atom, which is looser than the default. Each energy had the default, and the program's search for lower electronic states.", "rev-vdW-DF2": "Converged in the same way in the same cell, with a cutoff of 510 eV. Its points began at r²SCAN+rVV10's, and it had no search of its own for other sites or paths.", "PBEsol": "Converged in the same way in the same cell, with a cutoff of 510 eV. Its points began at r²SCAN+rVV10's, and it had no search of its own for other sites or paths.", "HSE06+D3(BJ)": "Single points on r²SCAN+rVV10's structures, at 510 eV, with the search for lower electronic states. D3 has its published weights, under which its coefficients can jump along a path, so the barriers are HSE06's without it. Only each route's highest saddle was repeated.", "search": "The learned potential PET-MAD-S v1.6.0, corrected to this case's 112 r²SCAN+rVV10 points, proposed the structures. From 8 unlike places it found 39 sites and traced 12 paths between sites. Exchange with the surface's atoms isn't covered. Those counts may include copies that differ only by a turn of a methyl group. Every energy here is DFT's, but which sites a saddle joins, and the stability of each point in other directions, rest on that corrected potential. Two uncorrected potentials also relaxed starts on and between the surface's caps, and gave no new low site. Routes that stop at a minimum beneath the surface weren't sought.", "left_out": "The energies have no zero-point or thermal part, and no spin–orbit coupling. The cell is neutral, and the surface has no defects but those named."}, "known_errors": ["Against 87 measured barriers on flat faces, mostly of metals, r²SCAN+rVV10's median error is 26% (0.08 eV), more often too high than too low, which misses our mark of 20%. Between cases that share an adatom or a substrate and differ by over 0.1 eV, it has the right order in 169 of 186 pairs, with a mean error of 47% of the mean difference. The measurements have errors too, and those of different laboratories sometimes differ severalfold. Only 9 of them aren't on metals (Ge(001), Si(001), TiO2(110), graphene), and there the median error is 31% (0.09 eV), or 26% in PBEsol.", "Against 26 measured adsorption energies of metal atoms, nearly all on metals, r²SCAN+rVV10's median error is 26% (0.53 eV; always guessing the measured median gives 15%), and it binds too strongly in 21. That misses our mark of 10%.", "A harder search from other starts, begun on another potential, was made for 19 random cases of this sort (4 slower ones, on the less symmetric faces above all, had not ended, and may do worse). It changed 1 of 18 barriers by over 0.03 eV (+0.12 eV), and 3 more had a value in only one of the searches. Rearranged structures are only met by chance, and it met one over 0.1 eV below the usual search's lowest in 4 of those cases. In one its lowest site was 0.1 eV (3%) lower.", "Thicker or wider slabs of this sort weren't tried with an adatom."], "meanings": "An adsorption energy is from the clean slab and the free atom, and is negative where the atom binds. A barrier for hopping is the highest saddle on the lowest route that was found from the adatom's lowest site to a copy of it, less that site's energy. A structure counts as rearranged, and not as a site, if an atom of the slab has left its place, or if the adatom lies over 2 Å below where it would touch the slab from above (by covalent radii). The capping C isn't counted in that height, so a site may lie between the caps or under them. At a site no such C has come off the slab. Hydrogen isn't counted in that height, and at a site the hydrogens may have turned, and one may have left its atom, by up to 4.2 Å.", "doubts": ["Some of these results are doubtful; see the notes after them."], "energies_eV": {"adsorption energy": {"r²SCAN+rVV10": -2.186, "rev-vdW-DF2": -2.393, "PBEsol": -3.324, "HSE06+D3(BJ)": -2.14}, "adsorption energy in a structure with a surface bond to H opened": {"r²SCAN+rVV10": -1.177}, "adsorption energy in the rearranged structure": {"r²SCAN+rVV10": -2.338}}, "not_found": ["r²SCAN+rVV10 has no barrier for hopping in the easiest direction, as its search ended with no route whose site and highest saddle it had both matched to converged ones."], "agreement_between_methods": ["The adsorption energy spans 1.184 eV among these 4 methods, or 47% of their mean size.", "They agree on the sign of each energy that more than one of them gives."], "sites_and_saddles_in_r²SCAN+rVV10": {"lowest site": {"nearest_neighbours_A": "3 H at 2.11, 1 Si at 2.47, 2 Si at 2.48, 3 C at 2.55, 1 Si at 2.74, 1 Si at 2.75, 1 Si at 2.76", "height_over_the_clean_slab's_outermost_atom_A": -1.54, "most_displaced_atom_of_the_slab_but_any_H_that_keeps_its_bond": "Si, by 0.14 Å", "adatom's_Bader_charge_e": 1.09, "adatom's_Hirshfeld_moment_muB": 1.65, "cell's_moment_muB": 2.0, "highest_filled_and_lowest_empty_level_at_the_sampled_k_points_from_the_vacuum_eV": {"HSE06+D3(BJ)": [-2.39, -2.26]}, "atoms_around_the_adatom_A": "Ti 0.00 0.00 0.00; H 0.12 -1.35 1.62; H 1.12 0.75 1.63; H -1.22 0.58 1.63; Si -1.99 1.17 -0.86; Si 2.02 1.16 -0.85; Si -0.03 -2.33 -0.85; C -1.97 1.21 1.08; C -0.07 -2.31 1.08; C 2.03 1.11 1.08; Si 1.95 -1.14 -1.55; Si -1.97 -1.13 -1.55; Si 0.02 2.27 -1.56; H -1.04 -2.66 1.43; H -1.80 2.22 1.42; H 2.84 0.46 1.42; H 2.19 2.12 1.46; H -2.93 0.86 1.46; H 0.71 -2.97 1.46; H 0.52 3.59 1.56; H 2.85 -2.25 1.56; H -3.37 -1.35 1.56"}, "rearranged structure": {"energy_over_the_lowest_site_eV": -0.151, "nearest_neighbours_A": "1 H at 2.15, 1 H at 2.19, 1 C at 2.21, 1 Si at 2.42, 1 Si at 2.59, 1 Si at 2.62, 1 C at 2.63, 1 C at 2.64, 1 H at 2.77, 1 H at 2.79, 1 Si at 2.85, 1 Si at 2.88", "height_over_the_clean_slab's_outermost_atom_A": -1.19, "most_displaced_atom_of_the_slab_but_any_H_that_keeps_its_bond": "C, by 1.89 Å, with its neighbours 3 H at 1.10, 1 H at 2.20, 1 Ti at 2.21 Å", "adatom's_Bader_charge_e": 1.32, "adatom's_Hirshfeld_moment_muB": 1.31, "cell's_moment_muB": 2.0, "highest_filled_and_lowest_empty_level_at_the_sampled_k_points_from_the_vacuum_eV": {"r²SCAN+rVV10": [-3.52, -3.15]}, "atoms_around_the_adatom_A": "Ti 0.00 0.00 0.00; H 1.47 0.68 1.41; H 0.37 -1.64 1.40; C -0.60 0.35 2.10; Si -1.91 1.08 -1.03; Si 2.07 1.07 -1.14; Si 0.07 -2.36 -1.13; C 2.29 1.05 0.77; C 0.10 -2.51 0.79; H -1.58 -0.11 2.28; H -0.73 1.43 2.28; Si 0.06 2.14 -1.89; Si -1.84 -1.15 -1.89; H 0.07 -0.02 2.89; Si 2.04 -1.21 -1.87; H -0.88 -2.82 1.15; H 3.16 0.44 1.00; H 2.48 2.07 1.12; H 0.82 -3.29 1.05; H -3.20 -1.39 1.17; H 0.76 3.50 1.18; H 2.95 -2.43 1.22"}, "structure with a surface bond to H opened": {"found": "Apart from the search, by a relaxation that began with the atom inside such a bond. Here one C–H bond has gone from 1.09 to 3.29 Å, with that H 1.77 Å from the adatom.", "nearest_neighbours_A": "1 H at 1.77, 1 C at 2.12", "height_over_the_clean_slab's_outermost_atom_A": 0.99, "most_displaced_atom_of_the_slab_but_any_H_that_keeps_its_bond": "H, by 2.74 Å, with its neighbours 1 Ti at 1.77 Å", "adatom's_Hirshfeld_moment_muB": 1.77, "atoms_around_the_adatom_A": "Ti 0.00 0.00 0.00; H 0.43 0.39 1.67; C 1.64 -0.15 -1.34; H -1.66 -1.01 -1.05; H -1.81 0.82 -1.05; H 2.23 0.70 -0.97; H 2.16 -1.06 -1.01; C -2.24 -0.13 -1.42; H 0.35 2.47 -1.00; H 0.10 -2.56 -0.98; H -3.23 -0.23 -0.97; H -1.31 3.09 -0.98; C -0.31 3.25 -1.40; Si 1.59 -0.12 -3.21; C -0.34 -3.48 -1.39; H -1.35 -3.58 -0.99; Si -2.26 -0.12 -3.34; H 2.52 3.06 -0.98; Si -0.32 0.99 -4.07"}}, "clean_surface": {"band_edges_on_a_Γ_centred_3x3_mesh_from_the_vacuum_eV": {"r²SCAN+rVV10": [-3.96, -2.72], "HSE06+D3(BJ)": [-4.23, -2.56]}, "the_same_at_the_k_points_of_the_adatom's_runs,_which_can_miss_the_edges": {"r²SCAN+rVV10": [-3.96, -2.73], "HSE06+D3(BJ)": [-4.23, -2.56]}}, "free_atom": {"moment_muB": {"r²SCAN+rVV10": 4.0, "rev-vdW-DF2": 3.5, "PBEsol": 4.0, "HSE06+D3(BJ)": 2.0}, "note": "Each is that method's lowest state, while the real atom has 2 unpaired electrons (by ASE's table)."}, "notes_on_the_results": {"doubts": ["The search's lowest site opens no bond of the surface's caps. A separate start, with the atom inside one of the surface's bonds to H, ended with one C–H bond open, 1.01 eV higher in r²SCAN+rVV10. That is only a local minimum, and other such structures, which can be far lower, weren't sought.", "The search in r²SCAN+rVV10 stopped at its limit of paths or time, with rival routes untraced, so a barrier may be too high.", "The search met a structure in which the atom has gone beneath the surface, or displaced or reacted with its atoms, and which is 0.15 eV lower in r²SCAN+rVV10. So any barriers are those of a metastable adatom, and the barrier to that structure, which wasn't calculated, may be lower.", "For the lowest site, the program warned in HSE06+D3(BJ) that the gap may close between the k-points."]}, "run_times": ["r²SCAN+rVV10 relaxation of a clean slab (99 atoms): 86 s on 16 vCPUs (AMD EPYC).", "search for sites and paths on the learned potential PET-MAD-S v1.6.0 (100 atoms): 12,679 s on 8 vCPUs (AMD EPYC).", "r²SCAN+rVV10 single points that steer the search in the DFT code, 27 runs (100 atoms): 109 to 426 s each on 16 vCPUs (AMD EPYC, AMD EPYC 9755, Intel Xeon, Intel Xeon 6975P-C).", "search for sites and paths on the learned potential PET-MAD-S v1.6.0, corrected to the DFT points so far, 4 runs (100 atoms): 16,671 to 26,419 s each on 16 vCPUs (AMD EPYC, Intel Xeon).", "r²SCAN+rVV10 points that settle a minimum, and its search for lower states, in the DFT code, 3 runs (100 atoms): 247 to 522 s each on 16 vCPUs (AMD EPYC, Intel Xeon).", "r²SCAN+rVV10 points that settle a saddle, and its search for lower states, in the DFT code (100 atoms): 354 s on 16 vCPUs (Intel Xeon).", "r²SCAN+rVV10 points that settle a minimum, and its search for lower states, in the DFT code, 5 runs (100 atoms): 28 to 60 s each on one H100.", "search for sites between the caps, on the learned potential PET-MAD-S v1.6.0 (100 atoms): 212 s on 16 vCPUs (AMD EPYC).", "search for sites between the caps, on the learned potential PET-OMat-S v1.0.0 (100 atoms): 134 s on 16 vCPUs (AMD EPYC).", "r²SCAN+rVV10 single points that steer the search in the DFT code, 11 runs (100 atoms): 14 to 28 s each on one H100.", "r²SCAN+rVV10 points that settle a saddle, and its search for lower states, in the DFT code (100 atoms): 53 s on one H100.", "search for sites and paths on a learned potential, with no result as it passed its time limit: 18,004 s on 8 vCPUs (Intel Xeon).", "search for sites and paths on a learned potential, with no result as it passed its time limit: 36,004 s on 16 vCPUs (AMD EPYC).", "r²SCAN+rVV10 single point of a clean slab, with the search for lower states, in the DFT code (99 atoms): 66 s on 16 vCPUs (AMD EPYC).", "r²SCAN+rVV10 states of a free atom in the DFT code (1 atoms): 75 s on 8 vCPUs (AMD EPYC).", "r²SCAN+rVV10 single point of a clean slab, for its band edges, in the DFT code (99 atoms): 8 s on one H200.", "rev-vdW-DF2 relaxation of a clean slab, 2 runs (99 atoms): 27 to 141 s each on 16 vCPUs (AMD EPYC).", "rev-vdW-DF2 points that settle a minimum, and its search for lower states, in the DFT code, 2 runs (100 atoms): 31 to 94 s each on one H100.", "PBEsol relaxation of a clean slab, 2 runs (99 atoms): 20 to 105 s each on 16 vCPUs (AMD EPYC, Intel Xeon).", "PBEsol points that settle a minimum, and its search for lower states, in the DFT code, 2 runs (100 atoms): 29 to 79 s each on one H100.", "rev-vdW-DF2 single point of a clean slab, with the search for lower states, in the DFT code (99 atoms): 82 s on 16 vCPUs (AMD EPYC).", "rev-vdW-DF2 states of a free atom in the DFT code (1 atoms): 124 s on 8 vCPUs (AMD EPYC).", "PBEsol single point of a clean slab, with the search for lower states, in the DFT code (99 atoms): 137 s on 16 vCPUs (Intel Xeon).", "PBEsol states of a free atom in the DFT code (1 atoms): 69 s on 8 vCPUs (AMD EPYC).", "HSE06+D3(BJ) single point of a clean slab, with the search for lower states, in the DFT code (99 atoms): 576 s on 32 vCPUs (AMD EPYC 9755).", "HSE06+D3(BJ) states of a free atom in the DFT code (1 atoms): 41 s on 8 vCPUs (AMD EPYC).", "HSE06+D3(BJ) single point of a clean slab, for its band edges, in the DFT code (99 atoms): 78 s on 32 vCPUs (AMD EPYC 9755).", "HSE06+D3(BJ) single points, with the search for lower states, in the DFT code (100 atoms): 28 s on one H100."]}